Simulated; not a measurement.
{"formula": "Pt4Au5", "space_group": "I4/mmm", "property": "Mössbauer parameters", "of": {"nucleus": "197Au"}, "method": {"name": "r²SCAN", "program": "dft", "known_error": "Those of linear gold(I) were 11 to 38% too small, and those of square-planar gold(III) up to 1.9 mm/s off, most of all where the measured one is near zero."}, "notes": ["Spin–orbit coupling is left out, which can move the gradients at and beside Pt and Au. In our tests it moved some heavy elements' by next to nothing, and Bi's in Bi₂Se₃ by over half."], "structure": {"cell": {"a": 8.605, "c": 4.002}, "sites": [["Pt", "8i", 0.3394, 0, 0], ["Au", "2a", 0, 0, 0], ["Au", "8h", 0.3323, 0.3323, 0]], "relaxed_in": "r²SCAN", "starting_structure": "a calculated one from the Alexandria database"}, "values": {"sites": {"Au1": {"isomer_shift_mm_per_s": null, "quadrupole_splitting_mm_per_s": 0.37, "Vzz_1e21_V_per_m2": 3.48, "asymmetry": 0, "Vzz_axis": "along c"}, "Au2": {"isomer_shift_mm_per_s": null, "quadrupole_splitting_mm_per_s": -0.31, "Vzz_1e21_V_per_m2": -2.81, "asymmetry": 0.51, "Vzz_axis": "at right angles to c"}}}, "ground_state": {"method": "r²SCAN", "program": "dft", "energy_above_hull_meV_per_atom": 41, "magnetic_order": "none"}, "notes_on_the_results": {"notes": ["The parameters are for atoms at rest. Velocities are for the γ ray of 77.3 keV. The splitting has the sign of eQVzz, for the ground level's tabulated quadrupole moment Q of +547 mb (Stone, IAEA, INDC(NDS)-0833, 2021). A site's number counts its element's sites in the structure's order.", "At Au1 the isomer shift comes out as −0.84 mm/s.", "At Au2 the isomer shift comes out as −0.70 mm/s.", "By Löwdin's projections in the DFT code, Au1's d orbitals hold 9.74 electrons, and dxy + dx²−y² − (dxz + dyz)/2 − dz² is −0.01, with z along the axis of Vzz; Au2's d orbitals hold 9.71 electrons, and dxy + dx²−y² − (dxz + dyz)/2 − dz² is +0.02, with z along the axis of Vzz. These counts move charge from anions to cations, so they compare only between sites with like neighbours, and to about 0.03 electron. A positive imbalance makes Vzz more positive, but uneven p orbitals, which aren't counted, often outweigh it.", "The isomer shift is against a source in Pt, from the density at the nucleus by a straight line that is fitted to the measured shifts of 12 sites. It misses those by nearly a fifth of their range, so the shift isn't given as a value."]}, "run_times": {"this_property": ["r²SCAN single point with electric field gradients (9 atoms, 2,880 k-points): 64 s on 4 vCPUs (Intel Xeon).", "r²SCAN single point with electric field gradients on a coarser k-mesh as a check (9 atoms, 1,296 k-points): 70 s on 4 vCPUs (Intel Xeon).", "r²SCAN single point (9 atoms, 648 k-points): 31 s on 4 vCPUs (Intel Xeon).", "Together these used 11 vCPU-minutes."]}}